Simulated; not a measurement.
{"formula": "GaZrBr7", "space_group": "Pc", "property": "relaxed structure and formation energy", "method": {"name": "r²SCAN+rVV10", "program": "dft", "known_error": "On crystals of molecules or chains in our tests, it missed measured formation enthalpies by 0.07 eV per atom and volumes by 3% on average. Its competing phases and elements may have used any of our builds. Put on one zero, their energies agreed within 0.13 meV per atom in nine of ten, but about one magnetic run in fifty ended in another state."}, "notes": ["The hull is built from a list of measured and predicted phases of these elements, in the same method. Most of those were relaxed by a learned potential and then loosely by DFT, which in a few left the potential's cell as it was.", "In our tests the cohesive energies of 22 transition metals missed by 0.4 eV per atom on average, and a compound carries its elements' errors in proportion.", "A label such as Br1 counts that element's sites, in the structure's order.", "Our list of phases has no other structure of this formula, so none was compared.", "The gap of a halide in r²SCAN+rVV10 is typically 25 to 35% too narrow, by our tests."], "caution": "Some of these results are doubtful; see the notes after them.", "structure": {"cell": {"a": 6.729, "b": 6.235, "c": 15.298, "beta": 89.42}, "sites": [["Ga", "2a", 0, -0.1065, 0], ["Zr", "2a", 0.2104, 0.3092, 0.1506], ["Br", "2a", 0.0172, 0.484, 0.5025], ["Br", "2a", 0.0088, 0.466, 0.7512], ["Br", "2a", 0.3234, 0.048, 0.0055], ["Br", "2a", 0.3542, 0.0488, 0.2552], ["Br", "2a", 0.506, 0.4618, 0.6206], ["Br", "2a", 0.8196, -0.0078, 0.8822], ["Br", "2a", 0.8679, 0.0438, 0.131]], "relaxed_in": "r²SCAN+rVV10", "before_relaxation": {"source": "a calculated one from the Open Quantum Materials Database", "space_group": "Pc", "cell": {"a": 7.673, "b": 6.428, "c": 16.165, "beta": 100.39}, "sites": [["Ga", "2a", 0, 0.0105, 0], ["Zr", "2a", 0.259, 0.4159, 0.1469], ["Br", "2a", 0.0096, 0.3591, 0.5049], ["Br", "2a", 0.1246, 0.3613, 0.7453], ["Br", "2a", 0.2903, 0.163, 0.005], ["Br", "2a", 0.4302, 0.1735, 0.2513], ["Br", "2a", 0.5065, 0.3691, 0.6108], ["Br", "2a", 0.7986, 0.1244, 0.8868], ["Br", "2a", 0.946, 0.165, 0.1296]]}}, "values": {"formation_energy_eV_per_atom": -1.255, "energy_above_hull_meV_per_atom": 29, "cohesive_energy_eV_per_atom": 3.41, "band_gap_eV": 3.33, "gap_is_direct": true, "least_direct_gap_eV": 3.33, "density_g_per_cm3": 3.73, "volume_Å3_per_atom": 35.66, "magnetic_order": "none", "dimensions_of_bonding": 1, "is_polar": true, "nearest_neighbours_Å": {"Ga–Br": 2.27, "Zr–Br": 2.48}, "neighbours": {"Ga": "4 Br (1 at 2.27, 1 at 2.36 and 2 at 2.38 Å) [GaBr₄ tetrahedron, angles 98 to 114°]", "Zr": "6 Br (3 at 2.48 to 2.49 and 3 at 2.85 to 2.92 Å) [ZrBr₆ octahedron, uneven bonds, angles 76 to 103°]", "Br1, Br3 and Br7": "1 Ga at 2.36 to 2.38 Å and 1 Zr at 2.85 to 2.92 Å (Ga–Br–Zr 91 to 118°)", "Br2, Br4 and Br5": "1 Zr at 2.48 to 2.49 Å", "Br6": "1 Ga at 2.27 Å"}, "shortest_distances_of_other_pairs_Å": {"Ga–Zr": 3.75}, "lowest_mixture_of_other_formulas": [{"formula": "ZrBr4", "space_group": "P2/c", "share_of_atoms": 0.556, "formation_energy_eV_per_atom": -1.582, "structure_is_by_analogy": true}, {"formula": "GaBr3", "space_group": "P2_1/c", "share_of_atoms": 0.444, "formation_energy_eV_per_atom": -0.912, "structure_is_from": "the Materials Project"}], "energy_above_that_mixture_meV_per_atom": 29}, "notes_on_the_results": {"notes": ["DFT reaches this structure both by itself and after a learned potential has taken the relaxation's first steps. No distortion of lower symmetry was looked for, except any that an order of spins or orbitals brings, so the crystal may be unstable against one.", "The crystal's relaxation moved far from the starting structure.", "Through its 4 Br, Ga shares an edge with 1 Zr, and a corner with 1 Zr. Through its 6 Br, Zr shares an edge with 1 Ga, and a corner with 1 Ga.", "The strongest bonds, judged by their lengths, form chains, and the shortest contact between those is Br–Br at 3.71 Å.", "The formation energy is relative to α-Ga, ω-Zr (lower in r²SCAN+rVV10 than its usual form) and solid Br₂.", "No moments survive from a start with parallel spins.", "The band gap is direct, at the zone-boundary point k = (0.5, 0, 0). Here k is in the reciprocal axes of the conventional cell."]}, "run_times": {"relaxation_and_ground_state": ["The learned potential PET-MAD, first guess at the structure, which DFT may not use (18 atoms): 20 s on 4 vCPUs (AMD EPYC).", "r²SCAN+rVV10 single point, 2 runs (18 atoms, spin-polarised): 8 s (18 k-points) and 8 s (12 k-points) on 16 vCPUs (AMD EPYC).", "r²SCAN+rVV10 relaxation, 5 runs (18 atoms): from 5 s (12 k-points, 2 steps) to 22 s (18 k-points, 9 steps) on 16 vCPUs, summing to 63 s.", "r²SCAN+rVV10 single point with band energies, 2 runs (18 atoms, 18 k-points): 28 s (bands at 46 k-points) and 28 s (bands at 20 k-points) on 16 vCPUs (Intel Xeon).", "Together these used 37 vCPU-minutes."]}}